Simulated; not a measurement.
{"formula": "CaMgSiO4", "space_group": "Pnma", "property": "relaxed structure and ground state", "method": {"name": "SCAN", "program": "VASP 6.6.1", "in_general": "The crystal is relaxed with density functional theory in VASP, a plane-wave PAW code, using SCAN, a meta-GGA functional, with spin. DFT starts from a learned potential's guess (PET-MAD or PET-OMat) where that lies near the starting structure, and from the starting structure too where the guess goes far. A few collinear magnetic orders are tried wherever a moment survives, and the relaxation keeps the starting symmetry unless such an order lowers it. All this is at 0 K, for perfectly ordered crystals, without zero-point energy, spin–orbit coupling, a Hubbard U or long-range dispersion forces. VASP gives the energies, forces and stresses, and our own optimiser moves the atoms and the cell, with the stress corrected for the finite cutoff."}, "structure": {"cell": {"a": 11.052, "b": 6.345, "c": 4.801}, "sites": [["Ca", "4c", 0.2235, 0.25, 0.4766], ["Mg", "4a", 0, 0, 0], ["Si", "4c", 0.4196, 0.25, 0.91], ["O", "4c", 0.0522, 0.25, 0.7494], ["O", "4c", 0.4235, 0.25, 0.2462], ["O", "8d", 0.1467, 0.5446, 0.2705]], "relaxed_in": "SCAN", "starting_structure": "a measured one from the Crystallography Open Database", "before_relaxation": {"space_group": "Pnma", "cell": {"a": 11.11, "b": 6.389, "c": 4.828}, "sites": [["Ca", "4c", 0.2232, 0.25, 0.4775], ["Mg", "4a", 0, 0, 0], ["Si", "4c", 0.4184, 0.25, 0.911], ["O", "4c", 0.051, 0.25, 0.746], ["O", "4c", 0.4223, 0.25, 0.2457], ["O", "8d", 0.1475, 0.5457, 0.2733]]}}, "values": {"volume_Å3_per_atom": 12.02, "density_g_per_cm3": 3.09, "formation_energy_eV_per_atom": -3.249, "band_gap_eV": 5.45, "least_direct_gap_eV": 5.45, "magnetic_order": "none"}, "measured": ["Measured at an unlisted temperature: a = 11.110 Å, b = 6.389 Å and c = 4.828 Å (Pilati et al., Acta Crystallographica B, 1995; COD 2101344). The relaxed volume is 1.8% smaller. In the measured cell, the relaxed fractional coordinates put every atom within 0.03 Å of its measured place."], "notes_on_the_results": {"notes": ["Relaxed CaMgSiO₄: space group Pnma, 28 atoms in the primitive cell, 12.02 Å³ per atom, 3.09 g/cm³", "Neighbours: Ca has 6 O at 2.28 to 2.47 Å [CaO₆ octahedron, angles 66 to 110°]. Mg has 6 O (2 at 2.07, 2 at 2.10 and 2 at 2.17 Å) [MgO₆ octahedron, angles 76 to 104°]. Si has 4 O (1 at 1.61, 2 at 1.64 and 1 at 1.65 Å) [SiO₄ tetrahedron, angles 102 to 116°]. O1 has 1 Si at 1.65 Å, 2 Mg at 2.07 Å and 1 Ca at 2.30 Å. O2 has 1 Si at 1.61 Å, 2 Mg at 2.17 Å and 1 Ca at 2.47 Å. O3 has 1 Si at 1.64 Å, 1 Mg at 2.10 Å and 2 Ca at 2.28 and 2.40 Å. The shortest Mg–Si distance is 2.68 Å, Ca–Si 3.00 Å, Mg–Mg 3.17 Å, Ca–Mg 3.44 Å and Si–Si 3.74 Å.", "Formation energy: −3.249 eV per atom, from fcc Ca (space group Fm-3m), hcp Mg (space group P6_3/mmc), Si (space group Fd-3m) and O₂ molecules.", "Magnetism: no moments survive from a start with parallel spins.", "Band gap (SCAN): 5.45 eV, direct, at Γ. The valence bands are as high at a point near k = (0, 0, 0.33), to within 0.01 eV. Here k is in the reciprocal axes of the conventional cell."]}, "run_times": {"this_calculation": ["VASP, SCAN single point (28 atoms, 18 k-points, spin-polarised, light settings): 7.7 min on 4 vCPUs (AMD EPYC).", "VASP, SCAN single point (28 atoms, 60 k-points): 4.3 min on 16 vCPUs (AMD EPYC).", "The learned potential PET-OMat, finite-difference Hessian to precondition DFT's relaxation (28 atoms): 14 s on 4 vCPUs (AMD EPYC).", "VASP, SCAN relaxation (28 atoms, 18 k-points, 3 steps): 3.8 min on 16 vCPUs (Intel Xeon).", "VASP, SCAN single point with band energies (28 atoms, 24 k-points, bands at 78 k-points): 10 min on 16 vCPUs (AMD EPYC).", "Together these used 5.3 vCPU-hours."]}}